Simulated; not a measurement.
{"formula": "CaSi2O5", "space_group": "P-1", "property": "shifts of the vibrations at Γ with pressure", "method": {"name": "harmonic modes at Γ, from force constants by perturbation theory in r²SCAN, in cells with 2% less and more volume, with the shape and atoms relaxed", "program": "The DFT code, with our own scripts for the modes and their slopes", "known_error": "In our tests on 14 insulators without moments, half of 62 measured slopes, all under 10 cm⁻¹ per GPa, were met within 0.4, and nine in ten within 1.1."}, "notes": ["A Grüneisen parameter is −d ln ν/d ln V, and a slope is that times the frequency over the bulk modulus, both at zero pressure and 0 K.", "In our tests, two codes' Grüneisen parameters differed by up to 0.15 for lines above 170 cm⁻¹, and mostly by up to 0.4 for those from 90 to 150, and none under 90 was compared. For a line near 90 cm⁻¹ that pressure softens fast, they were −5.9 and −4.4.", "Polar modes are taken at their transverse frequencies.", "The cell's angles change too, so the axes' changes needn't add up to the volume's.", "The remaining notes are on the crystal's structure and ground state.", "The measured crystal that matches it was made under high pressure, and may be only metastable at normal pressure.", "The gap in r²SCAN is typically 20 to 30% too narrow, by our tests."], "values": {"highest_mode_slope_cm-1_per_GPa": 5.1, "highest_mode_gruneisen_parameter": 0.56, "least_gruneisen_parameter_of_modes_from_50_cm-1": -0.08, "modes": [{"frequency_cm-1": 132, "symmetry": "Ag", "allowed_in": "Raman", "gruneisen_parameter": 2.3, "slope_cm-1_per_GPa": 2.6, "kinetic_energy_and_motion": "Ca 74%, O 22%"}, {"frequency_cm-1": 141, "symmetry": "Ag", "allowed_in": "Raman", "gruneisen_parameter": 1.9, "slope_cm-1_per_GPa": 2.3, "kinetic_energy_and_motion": "Ca 66%, O 22%"}, {"frequency_cm-1": 143, "symmetry": "Au", "allowed_in": "infrared", "gruneisen_parameter": 4.0, "slope_cm-1_per_GPa": 4.9, "kinetic_energy_and_motion": "Ca 82%"}, {"frequency_cm-1": 165, "symmetry": "Ag", "allowed_in": "Raman", "gruneisen_parameter": 2.1, "slope_cm-1_per_GPa": 3.0, "kinetic_energy_and_motion": "O 59%, Ca 27%"}, {"frequency_cm-1": 173, "symmetry": "Ag", "allowed_in": "Raman", "gruneisen_parameter": 0.64, "slope_cm-1_per_GPa": 0.9, "kinetic_energy_and_motion": "O 61%, Si 23%, Ca 16%"}, {"frequency_cm-1": 176, "symmetry": "Au", "allowed_in": "infrared", "gruneisen_parameter": 2.53, "slope_cm-1_per_GPa": 3.8, "kinetic_energy_and_motion": "O 54%, Ca 30%, Si 17%"}, {"frequency_cm-1": 185, "symmetry": "Ag", "allowed_in": "Raman", "gruneisen_parameter": 1.2, "slope_cm-1_per_GPa": 1.9, "kinetic_energy_and_motion": "O 51%, Ca 35%"}, {"frequency_cm-1": 186, "symmetry": "Au", "allowed_in": "infrared", "gruneisen_parameter": 1.13, "slope_cm-1_per_GPa": 1.8, "kinetic_energy_and_motion": "Ca 67%, O 23%"}, {"frequency_cm-1": 198, "symmetry": "Au", "allowed_in": "infrared", "gruneisen_parameter": 1.52, "slope_cm-1_per_GPa": 2.5, "kinetic_energy_and_motion": "Ca 68%, O 20%"}, {"frequency_cm-1": 201, "symmetry": "Ag", "allowed_in": "Raman", "gruneisen_parameter": 1.63, "slope_cm-1_per_GPa": 2.8, "kinetic_energy_and_motion": "Ca 65%, O 19%, Si 15%"}, {"frequency_cm-1": 205, "symmetry": "Au", "allowed_in": "infrared", "gruneisen_parameter": 1.14, "slope_cm-1_per_GPa": 2.0, "kinetic_energy_and_motion": "O 57%, Si 24%, Ca 19%"}, {"frequency_cm-1": 213, "symmetry": "Ag", "allowed_in": "Raman", "gruneisen_parameter": 2.64, "slope_cm-1_per_GPa": 4.8, "kinetic_energy_and_motion": "O 69%, Si 20%"}, {"frequency_cm-1": 226, "symmetry": "Ag", "allowed_in": "Raman", "gruneisen_parameter": 1.5, "slope_cm-1_per_GPa": 2.9, "kinetic_energy_and_motion": "Ca 46%, O 43%"}, {"frequency_cm-1": 227, "symmetry": "Au", "allowed_in": "infrared", "gruneisen_parameter": 1.57, "slope_cm-1_per_GPa": 3.0, "kinetic_energy_and_motion": "O 62%, Si 21%, Ca 17%"}, {"frequency_cm-1": 232, "symmetry": "Ag", "allowed_in": "Raman", "gruneisen_parameter": 1.67, "slope_cm-1_per_GPa": 3.3, "kinetic_energy_and_motion": "Ca 51%, O 40%"}, {"frequency_cm-1": 232, "symmetry": "Au", "allowed_in": "infrared", "gruneisen_parameter": 2.36, "slope_cm-1_per_GPa": 4.6, "kinetic_energy_and_motion": "Ca 66%, O 22%"}, {"frequency_cm-1": 249, "symmetry": "Ag", "allowed_in": "Raman", "gruneisen_parameter": 2.16, "slope_cm-1_per_GPa": 4.5, "kinetic_energy_and_motion": "Ca 67%, O 29%"}, {"frequency_cm-1": 250, "symmetry": "Au", "allowed_in": "infrared", "gruneisen_parameter": 2.45, "slope_cm-1_per_GPa": 5.2, "kinetic_energy_and_motion": "O 54%, Ca 33%"}, {"frequency_cm-1": 265, "symmetry": "Ag", "allowed_in": "Raman", "gruneisen_parameter": 0.93, "slope_cm-1_per_GPa": 2.1, "kinetic_energy_and_motion": "O 69%, Ca 26%"}, {"frequency_cm-1": 272, "symmetry": "Au", "allowed_in": "infrared", "gruneisen_parameter": 0.97, "slope_cm-1_per_GPa": 2.2, "kinetic_energy_and_motion": "O 59%, Si 21%, Ca 20%"}, {"frequency_cm-1": 278, "symmetry": "Ag", "allowed_in": "Raman", "gruneisen_parameter": 2.0, "slope_cm-1_per_GPa": 4.7, "kinetic_energy_and_motion": "O 56%, Ca 23%, Si 21%"}, {"frequency_cm-1": 281, "symmetry": "Au", "allowed_in": "infrared", "gruneisen_parameter": 0.77, "slope_cm-1_per_GPa": 1.8, "kinetic_energy_and_motion": "O 62%, Ca 23%, Si 16%"}, {"frequency_cm-1": 293, "symmetry": "Ag", "allowed_in": "Raman", "gruneisen_parameter": 1.56, "slope_cm-1_per_GPa": 3.9, "kinetic_energy_and_motion": "O 61%, Si 21%, Ca 19%"}, {"frequency_cm-1": 295, "symmetry": "Au", "allowed_in": "infrared", "gruneisen_parameter": 0.91, "slope_cm-1_per_GPa": 2.3, "kinetic_energy_and_motion": "O 65%, Si 19%, Ca 16%"}, {"frequency_cm-1": 297, "symmetry": "Au", "allowed_in": "infrared", "gruneisen_parameter": 1.48, "slope_cm-1_per_GPa": 3.7, "kinetic_energy_and_motion": "O 70%, Si 19%"}, {"frequency_cm-1": 317, "symmetry": "Au", "allowed_in": "infrared", "gruneisen_parameter": 1.44, "slope_cm-1_per_GPa": 3.9, "kinetic_energy_and_motion": "O 48%, Ca 28%, Si 24%"}, {"frequency_cm-1": 326, "symmetry": "Ag", "allowed_in": "Raman", "gruneisen_parameter": 1.14, "slope_cm-1_per_GPa": 3.1, "kinetic_energy_and_motion": "O 57%, Ca 24%, Si 19%"}, {"frequency_cm-1": 335, "symmetry": "Au", "allowed_in": "infrared", "gruneisen_parameter": 0.9, "slope_cm-1_per_GPa": 2.5, "kinetic_energy_and_motion": "O 64%, Si 33%"}, {"frequency_cm-1": 341, "symmetry": "Ag", "allowed_in": "Raman", "gruneisen_parameter": 0.95, "slope_cm-1_per_GPa": 2.7, "kinetic_energy_and_motion": "O 84%"}, {"frequency_cm-1": 344, "symmetry": "Au", "allowed_in": "infrared", "gruneisen_parameter": 1.2, "slope_cm-1_per_GPa": 3.5, "kinetic_energy_and_motion": "O 76%, Si 19%"}, {"frequency_cm-1": 351, "symmetry": "Au", "allowed_in": "infrared", "gruneisen_parameter": 1.33, "slope_cm-1_per_GPa": 3.9, "kinetic_energy_and_motion": "O 66%, Ca 19%"}, {"frequency_cm-1": 358, "symmetry": "Ag", "allowed_in": "Raman", "gruneisen_parameter": 0.98, "slope_cm-1_per_GPa": 3.0, "kinetic_energy_and_motion": "O 66%, Si 30%"}, {"frequency_cm-1": 362, "symmetry": "Ag", "allowed_in": "Raman", "gruneisen_parameter": 1.01, "slope_cm-1_per_GPa": 3.1, "kinetic_energy_and_motion": "O 72%, Si 15%"}, {"frequency_cm-1": 376, "symmetry": "Au", "allowed_in": "infrared", "gruneisen_parameter": 0.74, "slope_cm-1_per_GPa": 2.4, "kinetic_energy_and_motion": "O 77%, Si 20%"}, {"frequency_cm-1": 380, "symmetry": "Ag", "allowed_in": "Raman", "gruneisen_parameter": 0.73, "slope_cm-1_per_GPa": 2.3, "kinetic_energy_and_motion": "O 81%, Si 16%"}, {"frequency_cm-1": 382, "symmetry": "Au", "allowed_in": "infrared", "gruneisen_parameter": 0.66, "slope_cm-1_per_GPa": 2.1, "kinetic_energy_and_motion": "O 69%, Si 28%"}, {"frequency_cm-1": 387, "symmetry": "Ag", "allowed_in": "Raman", "gruneisen_parameter": 0.95, "slope_cm-1_per_GPa": 3.1, "kinetic_energy_and_motion": "O 89%"}, {"frequency_cm-1": 393, "symmetry": "Ag", "allowed_in": "Raman", "gruneisen_parameter": 0.72, "slope_cm-1_per_GPa": 2.4, "kinetic_energy_and_motion": "O 89%"}, {"frequency_cm-1": 406, "symmetry": "Ag", "allowed_in": "Raman", "gruneisen_parameter": 0.41, "slope_cm-1_per_GPa": 1.4, "kinetic_energy_and_motion": "O 66%, Si 31%"}, {"frequency_cm-1": 409, "symmetry": "Au", "allowed_in": "infrared", "gruneisen_parameter": 0.93, "slope_cm-1_per_GPa": 3.2, "kinetic_energy_and_motion": "O 70%, Si 27%"}, {"frequency_cm-1": 420, "symmetry": "Au", "allowed_in": "infrared", "gruneisen_parameter": 0.38, "slope_cm-1_per_GPa": 1.4, "kinetic_energy_and_motion": "O 55%, Si 43%"}, {"frequency_cm-1": 426, "symmetry": "Ag", "allowed_in": "Raman", "gruneisen_parameter": 0.87, "slope_cm-1_per_GPa": 3.1, "kinetic_energy_and_motion": "O 80%, Si 18%"}, {"frequency_cm-1": 430, "symmetry": "Au", "allowed_in": "infrared", "gruneisen_parameter": 0.54, "slope_cm-1_per_GPa": 2.0, "kinetic_energy_and_motion": "O 55%, Si 43%"}, {"frequency_cm-1": 432, "symmetry": "Au", "allowed_in": "infrared", "gruneisen_parameter": 0.24, "slope_cm-1_per_GPa": 0.9, "kinetic_energy_and_motion": "O 55%, Si 43%"}, {"frequency_cm-1": 440, "symmetry": "Ag", "allowed_in": "Raman", "gruneisen_parameter": 0.7, "slope_cm-1_per_GPa": 2.6, "kinetic_energy_and_motion": "O 78%, Si 19%"}, {"frequency_cm-1": 443, "symmetry": "Au", "allowed_in": "infrared", "gruneisen_parameter": 0.82, "slope_cm-1_per_GPa": 3.1, "kinetic_energy_and_motion": "O 74%, Si 25%"}, {"frequency_cm-1": 452, "symmetry": "Au", "allowed_in": "infrared", "gruneisen_parameter": 0.49, "slope_cm-1_per_GPa": 1.9, "kinetic_energy_and_motion": "O 69%, Si 30%"}, {"frequency_cm-1": 458, "symmetry": "Au", "allowed_in": "infrared", "gruneisen_parameter": 0.59, "slope_cm-1_per_GPa": 2.3, "kinetic_energy_and_motion": "O 61%, Si 38%"}, {"frequency_cm-1": 461, "symmetry": "Ag", "allowed_in": "Raman", "gruneisen_parameter": 0.95, "slope_cm-1_per_GPa": 3.7, "kinetic_energy_and_motion": "O 76%, Si 23%"}, {"frequency_cm-1": 465, "symmetry": "Ag", "allowed_in": "Raman", "gruneisen_parameter": 0.69, "slope_cm-1_per_GPa": 2.7, "kinetic_energy_and_motion": "O 78%, Si 21%"}, {"frequency_cm-1": 466, "symmetry": "Au", "allowed_in": "infrared", "gruneisen_parameter": 0.94, "slope_cm-1_per_GPa": 3.7, "kinetic_energy_and_motion": "O 79%, Si 20%"}, {"frequency_cm-1": 493, "symmetry": "Ag", "allowed_in": "Raman", "gruneisen_parameter": 0.39, "slope_cm-1_per_GPa": 1.6, "kinetic_energy_and_motion": "O 86%"}, {"frequency_cm-1": 497, "symmetry": "Au", "allowed_in": "infrared", "gruneisen_parameter": 0.62, "slope_cm-1_per_GPa": 2.6, "kinetic_energy_and_motion": "O 68%, Si 31%"}, {"frequency_cm-1": 503, "symmetry": "Ag", "allowed_in": "Raman", "gruneisen_parameter": 0.57, "slope_cm-1_per_GPa": 2.4, "kinetic_energy_and_motion": "O 80%, Si 20%"}, {"frequency_cm-1": 517, "symmetry": "Au", "allowed_in": "infrared", "gruneisen_parameter": 0.73, "slope_cm-1_per_GPa": 3.2, "kinetic_energy_and_motion": "O 58%, Si 41%; stretches Si–O"}, {"frequency_cm-1": 534, "symmetry": "Au", "allowed_in": "infrared", "gruneisen_parameter": 0.73, "slope_cm-1_per_GPa": 3.3, "kinetic_energy_and_motion": "Si 54%, O 45%; stretches Si–O"}, {"frequency_cm-1": 546, "symmetry": "Ag", "allowed_in": "Raman", "gruneisen_parameter": 0.48, "slope_cm-1_per_GPa": 2.2, "kinetic_energy_and_motion": "O 85%, Si 15%"}, {"frequency_cm-1": 554, "symmetry": "Au", "allowed_in": "infrared", "gruneisen_parameter": 0.61, "slope_cm-1_per_GPa": 2.9, "kinetic_energy_and_motion": "O 61%, Si 39%"}, {"frequency_cm-1": 569, "symmetry": "Ag", "allowed_in": "Raman", "gruneisen_parameter": 0.44, "slope_cm-1_per_GPa": 2.1, "kinetic_energy_and_motion": "O 77%, Si 21%"}, {"frequency_cm-1": 576, "symmetry": "Au", "allowed_in": "infrared", "gruneisen_parameter": -0.08, "slope_cm-1_per_GPa": -0.4, "kinetic_energy_and_motion": "Si 59%, O 40%; stretches Si–O"}, {"frequency_cm-1": 576, "symmetry": "Ag", "allowed_in": "Raman", "gruneisen_parameter": 0.62, "slope_cm-1_per_GPa": 3.0, "kinetic_energy_and_motion": "O 89%"}, {"frequency_cm-1": 589, "symmetry": "Au", "allowed_in": "infrared", "gruneisen_parameter": 0.58, "slope_cm-1_per_GPa": 2.9, "kinetic_energy_and_motion": "O 61%, Si 39%"}, {"frequency_cm-1": 600, "symmetry": "Ag", "allowed_in": "Raman", "gruneisen_parameter": 0.74, "slope_cm-1_per_GPa": 3.8, "kinetic_energy_and_motion": "O 61%, Si 39%"}, {"frequency_cm-1": 613, "symmetry": "Au", "allowed_in": "infrared", "gruneisen_parameter": 0.37, "slope_cm-1_per_GPa": 1.9, "kinetic_energy_and_motion": "O 52%, Si 46%; stretches Si–O"}, {"frequency_cm-1": 621, "symmetry": "Au", "allowed_in": "infrared", "gruneisen_parameter": 0.54, "slope_cm-1_per_GPa": 2.8, "kinetic_energy_and_motion": "O 76%, Si 23%"}, {"frequency_cm-1": 623, "symmetry": "Ag", "allowed_in": "Raman", "gruneisen_parameter": 0.35, "slope_cm-1_per_GPa": 1.8, "kinetic_energy_and_motion": "O 81%, Si 17%"}, {"frequency_cm-1": 637, "symmetry": "Au", "allowed_in": "infrared", "gruneisen_parameter": 0.18, "slope_cm-1_per_GPa": 1.0, "kinetic_energy_and_motion": "O 65%, Si 34%"}, {"frequency_cm-1": 638, "symmetry": "Ag", "allowed_in": "Raman", "gruneisen_parameter": 0.49, "slope_cm-1_per_GPa": 2.6, "kinetic_energy_and_motion": "O 85%"}, {"frequency_cm-1": 647, "symmetry": "Au", "allowed_in": "infrared", "gruneisen_parameter": 0.23, "slope_cm-1_per_GPa": 1.3, "kinetic_energy_and_motion": "O 54%, Si 45%; stretches Si–O"}, {"frequency_cm-1": 651, "symmetry": "Ag", "allowed_in": "Raman", "gruneisen_parameter": 0.03, "slope_cm-1_per_GPa": 0.2, "kinetic_energy_and_motion": "O 52%, Si 47%"}, {"frequency_cm-1": 663, "symmetry": "Ag", "allowed_in": "Raman", "gruneisen_parameter": 0.51, "slope_cm-1_per_GPa": 2.8, "kinetic_energy_and_motion": "O 64%, Si 35%; stretches Si–O"}, {"frequency_cm-1": 672, "symmetry": "Au", "allowed_in": "infrared", "gruneisen_parameter": 0.65, "slope_cm-1_per_GPa": 3.7, "kinetic_energy_and_motion": "Si 51%, O 49%; stretches Si–O"}, {"frequency_cm-1": 715, "symmetry": "Au", "allowed_in": "infrared", "gruneisen_parameter": 0.88, "slope_cm-1_per_GPa": 5.3, "kinetic_energy_and_motion": "Si 69%, O 31%; stretches Si–O"}, {"frequency_cm-1": 779, "symmetry": "Ag", "allowed_in": "Raman", "gruneisen_parameter": 1.0, "slope_cm-1_per_GPa": 6.6, "kinetic_energy_and_motion": "O 79%, Si 21%; stretches Si–O"}, {"frequency_cm-1": 797, "symmetry": "Au", "allowed_in": "infrared", "gruneisen_parameter": 1.22, "slope_cm-1_per_GPa": 8.2, "kinetic_energy_and_motion": "O 82%, Si 17%; stretches Si–O"}, {"frequency_cm-1": 856, "symmetry": "Ag", "allowed_in": "Raman", "gruneisen_parameter": 0.88, "slope_cm-1_per_GPa": 6.4, "kinetic_energy_and_motion": "O 65%, Si 35%; stretches Si–O"}, {"frequency_cm-1": 875, "symmetry": "Au", "allowed_in": "infrared", "gruneisen_parameter": 0.86, "slope_cm-1_per_GPa": 6.3, "kinetic_energy_and_motion": "O 63%, Si 37%; stretches Si–O"}, {"frequency_cm-1": 895, "symmetry": "Ag", "allowed_in": "Raman", "gruneisen_parameter": 0.68, "slope_cm-1_per_GPa": 5.1, "kinetic_energy_and_motion": "O 69%, Si 30%; stretches Si–O"}, {"frequency_cm-1": 900, "symmetry": "Au", "allowed_in": "infrared", "gruneisen_parameter": 0.65, "slope_cm-1_per_GPa": 4.9, "kinetic_energy_and_motion": "O 72%, Si 28%; stretches Si–O"}, {"frequency_cm-1": 909, "symmetry": "Ag", "allowed_in": "Raman", "gruneisen_parameter": 0.38, "slope_cm-1_per_GPa": 2.9, "kinetic_energy_and_motion": "O 82%, Si 18%; stretches Si–O"}, {"frequency_cm-1": 914, "symmetry": "Ag", "allowed_in": "Raman", "gruneisen_parameter": 0.51, "slope_cm-1_per_GPa": 3.9, "kinetic_energy_and_motion": "O 79%, Si 21%; stretches Si–O"}, {"frequency_cm-1": 917, "symmetry": "Au", "allowed_in": "infrared", "gruneisen_parameter": 0.4, "slope_cm-1_per_GPa": 3.1, "kinetic_energy_and_motion": "O 88%; stretches Si–O"}, {"frequency_cm-1": 926, "symmetry": "Au", "allowed_in": "infrared", "gruneisen_parameter": 0.59, "slope_cm-1_per_GPa": 4.7, "kinetic_energy_and_motion": "O 67%, Si 33%; stretches Si–O"}, {"frequency_cm-1": 942, "symmetry": "Ag", "allowed_in": "Raman", "gruneisen_parameter": 0.49, "slope_cm-1_per_GPa": 3.9, "kinetic_energy_and_motion": "O 63%, Si 37%; stretches Si–O"}, {"frequency_cm-1": 958, "symmetry": "Au", "allowed_in": "infrared", "gruneisen_parameter": 0.27, "slope_cm-1_per_GPa": 2.2, "kinetic_energy_and_motion": "O 77%, Si 23%; stretches Si–O"}, {"frequency_cm-1": 967, "symmetry": "Au", "allowed_in": "infrared", "gruneisen_parameter": 0.55, "slope_cm-1_per_GPa": 4.5, "kinetic_energy_and_motion": "O 71%, Si 29%; stretches Si–O"}, {"frequency_cm-1": 972, "symmetry": "Ag", "allowed_in": "Raman", "gruneisen_parameter": 0.13, "slope_cm-1_per_GPa": 1.0, "kinetic_energy_and_motion": "O 80%, Si 20%; stretches Si–O"}, {"frequency_cm-1": 986, "symmetry": "Au", "allowed_in": "infrared", "gruneisen_parameter": 0.12, "slope_cm-1_per_GPa": 1.0, "kinetic_energy_and_motion": "O 66%, Si 34%; stretches Si–O"}, {"frequency_cm-1": 993, "symmetry": "Au", "allowed_in": "infrared", "gruneisen_parameter": 0.47, "slope_cm-1_per_GPa": 4.0, "kinetic_energy_and_motion": "O 64%, Si 36%; stretches Si–O"}, {"frequency_cm-1": 993, "symmetry": "Ag", "allowed_in": "Raman", "gruneisen_parameter": 0.09, "slope_cm-1_per_GPa": 0.8, "kinetic_energy_and_motion": "O 64%, Si 36%; stretches Si–O"}, {"frequency_cm-1": 1039, "symmetry": "Ag", "allowed_in": "Raman", "gruneisen_parameter": 0.42, "slope_cm-1_per_GPa": 3.7, "kinetic_energy_and_motion": "O 76%, Si 24%; stretches Si–O"}, {"frequency_cm-1": 1053, "symmetry": "Au", "allowed_in": "infrared", "gruneisen_parameter": 0.31, "slope_cm-1_per_GPa": 2.8, "kinetic_energy_and_motion": "O 72%, Si 27%; stretches Si–O"}, {"frequency_cm-1": 1067, "symmetry": "Ag", "allowed_in": "Raman", "gruneisen_parameter": 0.56, "slope_cm-1_per_GPa": 5.1, "kinetic_energy_and_motion": "O 68%, Si 31%; stretches Si–O"}], "bulk_modulus_GPa": 118, "percent_change_of_axes_for_1_percent_of_volume": {"a": 0.62, "b": 0.18, "c": 0.26}}, "measured": ["Measured on CaSi2O5 (titanite structure, A2/a, C2/c): bulk modulus 178.2 GPa (isothermal, high-pressure phase, K' fixed at 4, high-pressure X-ray diffraction)."], "structure": {"cell": {"a": 6.52, "b": 7.243, "c": 7.55, "alpha": 69.52, "beta": 81.62, "gamma": 84.79}, "sites": [["Ca", "2i", 0.113, 0.5291, 0.2134], ["Ca", "2i", 0.318, 0.9587, 0.3202], ["Si", "1a", 0, 0, 0], ["Si", "1h", 0.5, 0.5, 0.5], ["Si", "2i", 0.1581, 0.1841, 0.5785], ["Si", "2i", 0.3, 0.7468, 0.778], ["Si", "2i", 0.3739, 0.3015, 0.93], ["O", "2i", 0.025, 0.8477, 0.2417], ["O", "2i", 0.0696, 0.199, 0.387], ["O", "2i", 0.1204, 0.8054, 0.9339], ["O", "2i", 0.2167, 0.496, 0.9002], ["O", "2i", 0.2496, 0.3998, 0.5386], ["O", "2i", 0.2537, 0.1002, 0.9853], ["O", "2i", 0.3263, 0.9985, 0.6338], ["O", "2i", 0.3846, 0.6893, 0.5809], ["O", "2i", 0.4499, 0.6573, 0.2554], ["O", "2i", 0.4779, 0.2761, 0.1231]], "relaxed_in": "r²SCAN", "starting_structure": "a measured one from the Crystallography Open Database"}, "ground_state": {"method": "r²SCAN", "program": "dft", "energy_above_hull_meV_per_atom": 62, "magnetic_order": "none"}, "notes_on_the_results": {"notes": ["A separate calculation of its harmonic spectrum, by frozen waves, found no imaginary mode at its own wavevectors."]}, "run_times": {"this_property": ["r²SCAN relaxation in a fixed cell, 9 runs (32 atoms, 120 k-points): from 25 s to 50 s (both of those: 5 steps) on 16 vCPUs (AMD EPYC), summing to 5.9 min.", "r²SCAN DFPT Γ-point phonons with their ground state, 3 runs (32 atoms, 36 k-points): 70 to 89 s each on 16 vCPUs (AMD EPYC), summing to 3.9 min.", "Together these used 2.6 vCPU-hours."]}}